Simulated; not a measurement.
{"material": "amorphous SiO₂/largely crystalline HfO₂ with an oxide layer of 75% Gd and 25% Sr", "family": "dipole layers between amorphous silica and largely crystalline hafnia", "design": {"dopant": "Sr", "codopant": "Gd", "share": 75}, "added_cations_1e14_per_cm2": {"Gd": 5.44, "Sr": 1.81}, "method": "Learned potentials made this structure. NEP89 quenched the two films, and PET-MAD relaxed them, and then, with every mass set to 25 u, melted the middle of the stack at 5000 K, held it at 3200 K for 4.5 ps, cooled it to 1400 K in 9 ps and then to 100 K, and relaxed it. r²SCAN in VASP at 420 eV (PAW, Γ point, dipole correction) then relaxed it for up to 12 steps, towards 0.12 eV/Å. Atoms tagged 0 stayed where the potentials put them, and those tagged 2 moved as one body. A threshold shift is the vacuum step of a blank, which is the same stack with a layer of HfO₂, less this stack's. The learned potential is poor for open 4f shells, so it melted Y in place of Gd, and only the DFT relaxation tells the two apart. There Gd is trivalent, with its 4f electrons held in the core, so their levels are left out of the gap. Our DFT code has no PAW file of Eu, Gd or Yb with 4f in the core, so VASP calculated these cells. The undoped ones are our DFT code's.", "check_against_measurements": "This method missed its check: for six elements, differences between mean shifts were 0.32 V off, where 0.25 was allowed and predicting no change gives 0.44. That supports a large change's direction, and not its size. The other quantities are unchecked. Measured with Gd alone, in other stacks: about −0.35 V from a cap of unknown dose, though +0.11 V without the gate's silicon overlayer (Caraveo-Frescas et al., Applied Physics Letters, 2012). Measured with Sr alone, in other stacks: the most negative of five caps of unknown dose (Kirsch et al., Applied Physics Letters, 2008), whose shifts were 0.25 to 0.6 V in size (Sivasubramani et al., VLSI Symposium 2007).", "limits": "There is no silicon channel, gate metal or fixed charge, and the layer was put at the interface by hand. The potentials have no explicit long-range electrostatics. PET-MAD's energies favour large dipoles more than r²SCAN's do, so it probably exaggerates differences between layers. The slab's free faces can set its gap. The melt's height is fixed by an assumed volume for each oxide, which the added thickness mostly repeats.", "note": "This is one small glass. Its step scatters from glass to glass by 0.6 to 1.2 V, depending on the layer, so only the mean of many is a prediction. A state's shares are of its weight inside VASP's PAW spheres, and another division would give other shares.", "zero_of_the_shifts": "The blank only adds HfO₂ to HfO₂, which should shift nothing, yet its vacuum step lies 0.26 ± 0.05 V from that of the stack with no layer, for an unknown cause. So the zero of these shifts is unsure by about that much, and those from the blank were mostly more negative than the measured ones.", "threshold_shift_of_all_cells_V": {"mean": -0.618, "standard_error": 0.074, "cells": 128, "mean_from_the_stack_with_no_layer": -0.353}, "r2SCAN": {"vacuum_step_hafnia_less_silica_eV": -1.134, "slab_gap_eV": 4.059, "highest_filled_state_shares": {"Si": 0.0, "O": 0.97, "Hf": 0.0, "Sr": 0.01, "Gd": 0.02}, "lowest_empty_state_shares": {"Si": 0.01, "O": 0.23, "Hf": 0.55, "Sr": 0.05, "Gd": 0.17}, "threshold_shift_V": 0.282, "largest_force_left_eV_per_angstrom": 1.355, "dopants": {"Gd": {"effective_coordination_number": 5.22, "oxygen_bond_angstrom": 2.292, "share_of_its_oxygens_on_Si": 0.48, "share_of_its_oxygens_on_Hf": 0.67}, "Sr": {"effective_coordination_number": 3.74, "oxygen_bond_angstrom": 2.408, "share_of_its_oxygens_on_Si": 1.0, "share_of_its_oxygens_on_Hf": 0.22}}, "Si_O_Si_bridges": 38, "oxygens_on_one_Si": 20, "O_O_bonds": 0}, "structure_from_the_learned_potentials": {"cell_angstrom": [10.5, 10.5, 29.0], "elements": "Si O Si O O O O O O Si O O O O Si Si O Si O Si O O O O Si O Si Si O O Si O O Si Si Si O O O Si O Si O O O Si Si Si Si O O O O O O O O O O O Si Si O O Si O O Si O O O O O O O Hf Hf O O Hf O O O Hf O O Hf O Hf O O Hf O Hf O O Hf Hf O O Hf O O Hf O O O O Hf Hf Hf O O O O O Hf O Hf O O O O O O O O Hf Hf O O O Hf Hf Hf O O O O O O Hf Hf O O Sr O O Gd O O O Gd Sr O O Gd Gd O O Gd O Gd", "tags": "0001010000110101000111100111100111110110010100100001100100011101111000111121211111212121212121111122121121212222111221222221121112212212122212221111111111111111111", "positions_angstrom": [[9.522, 5.212, 6.428], [1.116, 10.161, 7.638], [8.882, 2.516, 6.421], [0.567, 0.49, 12.056], [2.77, 6.05, 5.595], [6.072, 4.095, 14.842], [8.828, 3.955, 5.644], [6.67, 3.954, 8.994], [2.35, 8.626, 5.713], [1.227, 9.735, 6.049], [7.014, 6.868, 10.954], [10.311, 2.986, 11.981], [7.623, 1.512, 6.154], [4.249, 8.331, 10.026], [9.323, 7.994, 6.368], [3.339, 4.526, 9.203], [2.025, 3.406, 5.333], [4.542, 7.228, 8.878], [2.175, 1.933, 7.384], [4.769, 5.08, 14.709], [8.976, 1.335, 10.432], [0.805, 1.718, 9.63], [4.633, 6.105, 16.049], [5.944, 7.46, 8.06], [6.15, 8.318, 6.68], [5.348, 0.154, 12.885], [0.474, 6.587, 15.194], [10.309, 8.059, 9.452], [2.734, 0.026, 9.511], [8.635, 5.38, 7.795], [1.447, 2.0, 5.926], [7.079, 10.253, 10.879], [5.935, 2.085, 10.905], [6.518, 0.953, 11.919], [3.215, 2.977, 16.139], [10.488, 1.611, 11.09], [1.71, 0.561, 5.206], [4.188, 3.156, 9.423], [4.717, 6.019, 13.405], [3.375, 7.465, 6.164], [9.518, 6.581, 5.585], [5.522, 9.904, 14.365], [7.717, 8.217, 6.26], [4.43, 5.765, 9.512], [3.365, 7.484, 7.789], [2.111, 4.739, 6.309], [8.411, 6.076, 11.033], [8.258, 4.146, 8.771], [6.875, 0.624, 7.32], [3.033, 4.495, 7.605], [9.944, 7.774, 7.874], [2.966, 8.992, 11.914], [1.56, 3.709, 19.77], [5.924, 9.937, 6.772], [8.842, 2.826, 8.019], [1.398, 8.241, 9.83], [4.935, 7.755, 5.708], [0.576, 4.932, 6.808], [10.242, 9.147, 5.679], [9.765, 6.862, 10.439], [8.364, 10.472, 9.825], [5.708, 2.69, 9.408], [5.98, 1.523, 8.312], [9.598, 7.356, 15.589], [2.73, 9.108, 10.332], [8.678, 4.61, 10.261], [9.469, 9.326, 9.97], [1.67, 0.915, 8.536], [10.326, 1.927, 6.049], [8.086, 10.448, 8.165], [2.107, 4.682, 10.141], [8.694, 5.619, 12.542], [1.532, 6.149, 16.451], [10.27, 6.42, 18.284], [1.492, 4.742, 23.79], [1.494, 10.344, 18.613], [8.497, 6.187, 22.26], [3.477, 4.073, 14.939], [4.983, 8.945, 19.352], [10.195, 7.807, 19.704], [8.444, 3.679, 19.713], [1.486, 1.199, 20.18], [6.74, 2.351, 21.784], [10.252, 2.666, 19.696], [1.486, 2.298, 23.727], [4.991, 6.445, 20.083], [3.241, 3.594, 23.366], [10.367, 3.843, 17.822], [6.742, 3.601, 23.37], [3.282, 6.444, 18.169], [4.995, 9.992, 23.786], [1.425, 5.242, 18.36], [10.239, 7.594, 21.769], [3.28, 2.475, 19.644], [6.561, 3.844, 17.644], [10.398, 1.252, 18.246], [8.604, 10.439, 18.378], [6.61, 2.512, 16.024], [6.745, 10.321, 21.973], [8.498, 9.999, 23.784], [6.69, 2.538, 19.607], [3.245, 5.065, 21.974], [8.485, 2.998, 15.405], [5.02, 5.277, 18.248], [10.242, 10.32, 21.963], [4.933, 3.773, 19.624], [3.24, 2.344, 21.779], [10.315, 9.218, 18.206], [4.995, 0.936, 22.264], [10.245, 8.848, 23.352], [1.493, 0.932, 22.252], [10.234, 2.348, 21.773], [1.537, 6.426, 20.091], [9.081, 0.201, 16.29], [8.442, 6.494, 20.094], [8.493, 2.306, 23.736], [4.995, 6.183, 22.263], [6.895, 1.328, 17.933], [3.246, 8.846, 23.357], [6.755, 7.599, 21.778], [3.249, 7.592, 21.774], [3.247, 10.317, 21.966], [4.989, 4.744, 23.794], [8.476, 1.2, 20.063], [1.631, 7.784, 14.738], [1.495, 7.551, 23.722], [5.049, 1.277, 20.078], [3.312, 7.821, 19.689], [6.765, 7.861, 19.583], [8.505, 7.555, 23.735], [6.744, 5.072, 21.981], [6.634, 6.467, 18.098], [8.493, 0.94, 22.258], [1.494, 6.178, 22.256], [3.079, 7.526, 16.17], [4.988, 2.301, 23.74], [1.897, 2.102, 15.784], [5.0, 7.552, 23.733], [8.494, 4.749, 23.791], [10.244, 5.066, 21.97], [3.13, 1.023, 18.246], [6.75, 8.849, 23.362], [10.24, 3.595, 23.362], [1.496, 9.992, 23.777], [4.157, 9.308, 15.112], [1.957, 10.1, 13.639], [6.294, 0.316, 15.483], [2.858, 8.935, 17.621], [8.598, 3.575, 13.203], [1.617, 8.964, 20.015], [4.583, 2.085, 16.288], [0.298, 5.288, 14.3], [8.096, 8.895, 15.644], [0.847, 5.267, 11.906], [7.473, 1.709, 12.954], [7.141, 9.101, 17.672], [8.478, 5.206, 18.193], [5.017, 10.47, 17.631], [8.446, 9.004, 19.876], [3.118, 3.82, 17.612], [10.277, 2.171, 16.253], [6.482, 8.621, 14.005], [5.407, 7.639, 12.124]]}, "structure_after_r2SCAN": {"cell_angstrom": [10.5, 10.5, 29.0], "elements": "Si O Si O O O O O O Si O O O O Si Si O Si O Si O O O O Si O Si Si O O Si O O Si Si Si O O O Si O Si O O O Si Si Si Si O O O O O O O O O O O Si Si O O Si O O Si O O O O O O O Hf Hf O O Hf O O O Hf O O Hf O Hf O O Hf O Hf O O Hf Hf O O Hf O O Hf O O O O Hf Hf Hf O O O O O Hf O Hf O O O O O O O O Hf Hf O O O Hf Hf Hf O O O O O O Hf Hf O O Sr O O Gd O O O Gd Sr O O Gd Gd O O Gd O Gd", "tags": "0001010000110101000111100111100111110110010100100001100100011101111000111121211111212121212121111122121121212222111221222221121112212212122212221111111111111111111", "positions_angstrom": [[9.522, 5.212, 6.428], [1.116, 10.161, 7.638], [8.882, 2.516, 6.421], [0.541, 0.639, 12.155], [2.77, 6.05, 5.595], [6.391, 3.915, 14.152], [8.828, 3.955, 5.644], [6.67, 3.954, 8.994], [2.35, 8.626, 5.713], [1.227, 9.735, 6.049], [7.032, 6.894, 10.618], [10.336, 3.123, 11.85], [7.623, 1.512, 6.154], [4.272, 8.407, 9.923], [9.323, 7.994, 6.368], [3.354, 4.478, 9.191], [2.025, 3.406, 5.333], [4.542, 7.228, 8.878], [2.175, 1.933, 7.384], [5.034, 4.809, 14.113], [8.994, 1.395, 10.436], [0.813, 1.696, 9.634], [4.915, 5.816, 15.45], [5.944, 7.46, 8.06], [6.15, 8.318, 6.68], [5.323, 0.151, 12.657], [0.61, 6.262, 14.818], [10.36, 8.133, 9.4], [2.788, 0.072, 9.455], [8.635, 5.38, 7.795], [1.447, 2.0, 5.926], [7.168, 10.316, 10.886], [6.176, 2.237, 10.953], [6.605, 0.999, 11.928], [3.551, 2.684, 15.502], [10.505, 1.698, 11.088], [1.71, 0.561, 5.206], [4.233, 3.14, 9.461], [4.854, 5.795, 12.872], [3.375, 7.465, 6.164], [9.518, 6.581, 5.585], [5.642, 9.662, 13.958], [7.717, 8.217, 6.26], [4.374, 5.786, 9.544], [3.365, 7.484, 7.789], [2.111, 4.739, 6.309], [8.43, 6.196, 10.887], [8.258, 4.146, 8.771], [6.875, 0.624, 7.32], [3.033, 4.495, 7.605], [9.944, 7.774, 7.874], [2.986, 9.048, 11.804], [1.914, 3.507, 19.141], [5.924, 9.937, 6.772], [8.842, 2.826, 8.019], [1.445, 8.274, 9.759], [4.935, 7.755, 5.708], [0.576, 4.932, 6.808], [10.242, 9.147, 5.679], [9.82, 6.912, 10.338], [8.414, 10.523, 9.809], [5.754, 2.683, 9.426], [5.98, 1.523, 8.312], [9.715, 6.918, 15.332], [2.766, 9.149, 10.242], [8.673, 4.647, 10.27], [9.559, 9.411, 9.95], [1.67, 0.915, 8.536], [10.326, 1.927, 6.049], [8.086, 10.448, 8.165], [2.079, 4.548, 10.066], [8.669, 5.957, 12.453], [1.848, 5.771, 15.83], [10.63, 6.095, 17.689], [1.872, 4.601, 23.043], [1.818, 10.128, 17.921], [8.878, 6.046, 21.513], [3.752, 3.8, 14.314], [5.349, 8.685, 18.736], [10.527, 7.592, 18.975], [8.81, 3.499, 18.806], [1.826, 1.013, 19.441], [7.12, 2.21, 21.037], [10.595, 2.468, 18.935], [1.866, 2.157, 22.98], [5.374, 6.234, 19.359], [3.621, 3.453, 22.619], [10.847, 3.568, 17.092], [7.122, 3.46, 22.623], [3.608, 6.192, 17.494], [5.375, 9.851, 23.039], [1.787, 4.999, 17.755], [10.619, 7.453, 21.022], [3.616, 2.306, 18.924], [6.769, 3.608, 16.96], [10.737, 1.03, 17.492], [8.987, 10.256, 17.698], [6.952, 2.133, 15.268], [7.125, 10.18, 21.226], [8.878, 9.858, 23.037], [7.058, 2.433, 18.84], [3.625, 4.924, 21.227], [8.771, 3.18, 15.214], [5.398, 5.077, 17.568], [10.622, 10.179, 21.216], [5.259, 3.582, 18.974], [3.62, 2.203, 21.032], [10.668, 8.999, 17.46], [5.376, 0.794, 21.517], [10.625, 8.706, 22.605], [1.873, 0.791, 21.505], [10.614, 2.207, 21.026], [1.936, 6.258, 19.407], [9.348, 0.038, 15.538], [8.798, 6.339, 19.386], [8.874, 2.165, 22.989], [5.376, 6.042, 21.516], [7.343, 1.166, 17.227], [3.627, 8.705, 22.61], [7.136, 7.458, 21.031], [3.629, 7.451, 21.027], [3.627, 10.176, 21.219], [5.369, 4.603, 23.047], [8.884, 1.041, 19.349], [1.663, 7.456, 14.223], [1.875, 7.41, 22.975], [5.435, 1.08, 19.289], [3.64, 7.618, 18.971], [7.19, 7.608, 18.86], [8.885, 7.414, 22.988], [7.124, 4.93, 21.234], [7.013, 6.232, 17.354], [8.873, 0.798, 21.511], [1.874, 6.037, 21.509], [3.315, 7.201, 15.569], [5.368, 2.16, 22.993], [2.296, 1.76, 15.043], [5.38, 7.41, 22.986], [8.874, 4.608, 23.044], [10.624, 4.924, 21.223], [3.447, 0.818, 17.545], [7.13, 8.708, 22.615], [10.621, 3.454, 22.615], [1.876, 9.851, 23.03], [4.301, 8.886, 14.488], [1.957, 10.0, 13.59], [6.471, -0.061, 15.106], [3.13, 8.652, 16.972], [8.628, 3.862, 13.014], [1.955, 8.779, 19.327], [4.966, 1.888, 15.607], [0.258, 4.926, 13.994], [8.37, 8.661, 15.006], [0.949, 5.455, 11.716], [7.448, 1.593, 13.235], [7.519, 8.883, 17.065], [8.844, 4.898, 17.052], [5.425, 10.317, 17.239], [8.842, 8.839, 19.18], [3.439, 3.508, 16.968], [10.634, 1.979, 15.448], [6.669, 8.49, 13.451], [5.394, 7.589, 11.806]]}, "run_times": ["melt and quench of 2 cells with the learned potential PET-MAD, 64 runs (163 atoms): 2,127 to 6,183 s each on 4 vCPUs (AMD EPYC, Intel Xeon).", "r²SCAN relaxation in VASP, 128 runs (163 atoms): 764 to 6,133 s each on 16 vCPUs (AMD EPYC, Intel Xeon).", "HSE06 single point in VASP, 4 runs (163 atoms): 1,410 to 1,821 s each on 16 vCPUs (AMD EPYC, Intel Xeon)."]}